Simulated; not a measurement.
{"material": "amorphous SiO₂/largely crystalline HfO₂ with an oxide layer of 50% Li and 50% P", "family": "dipole layers between amorphous silica and largely crystalline hafnia", "design": {"dopant": "Li", "codopant": "P", "share": 50}, "added_cations_1e14_per_cm2": {"Li": 3.63, "P": 3.63}, "method": "Learned potentials made this structure. NEP89 quenched the two films, and PET-MAD relaxed them, and then, with every mass set to 25 u, melted the middle of the stack at 5000 K, held it at 3200 K for 4.5 ps, cooled it to 1400 K in 9 ps and then to 100 K, and relaxed it. r²SCAN at 500 eV (PAW, Γ point, dipole correction) then relaxed it for up to 12 steps, towards 0.12 eV/Å. Atoms tagged 0 stayed where the potentials put them, and those tagged 2 moved as one body. The undoped stacks' and crystalline oxides' values were calculated beforehand in the DFT code, with the same PAW files. A threshold shift is the vacuum step of a blank, which is the same stack with a layer of HfO₂, less this stack's. In trials with P alone, no chain of bonds joined the silica to the hafnia in 3 of 16 cells. The shift of such a cell is that of two separate faces with the oxide between them, and not of a bonded gate stack.", "check_against_measurements": "This method missed its check: for six elements, differences between mean shifts were 0.32 V off, where 0.25 was allowed and predicting no change gives 0.44. That supports a large change's direction, and not its size. The other quantities are unchecked. No measured shift was compared for Li. No measured shift was compared for P.", "limits": "There is no silicon channel, gate metal or fixed charge, and the layer was put at the interface by hand. The potentials have no explicit long-range electrostatics. PET-MAD's energies favour large dipoles more than r²SCAN's do, so it probably exaggerates differences between layers. The slab's free faces can set its gap. The melt's height is fixed by an assumed volume for each oxide, which the added thickness mostly repeats.", "note": "This is one small glass. Its step scatters from glass to glass by 0.6 to 1.2 V, depending on the layer, so only the mean of many is a prediction. A state's shares are as the DFT code divides it among the atoms, and another division would give other shares.", "zero_of_the_shifts": "The blank only adds HfO₂ to HfO₂, which should shift nothing, yet its vacuum step lies 0.26 ± 0.05 V from that of the stack with no layer, for an unknown cause. So the zero of these shifts is unsure by about that much, and those from the blank were mostly more negative than the measured ones.", "threshold_shift_of_all_cells_V": {"mean": -0.717, "standard_error": 0.1, "cells": 127, "mean_from_the_stack_with_no_layer": -0.445}, "r2SCAN": {"vacuum_step_hafnia_less_silica_eV": -1.254, "slab_gap_eV": 3.405, "highest_filled_state_shares": {"Si": 0.05, "O": 0.92, "Hf": 0.0, "Li": 0.02, "P": 0.0}, "lowest_empty_state_shares": {"Si": 0.0, "O": 0.39, "Hf": 0.6, "Li": 0.0, "P": 0.0}, "threshold_shift_V": 0.014, "largest_force_left_eV_per_angstrom": 0.09, "dopants": {"Li": {"effective_coordination_number": 2.79, "oxygen_bond_angstrom": 1.925, "share_of_its_oxygens_on_Si": 0.67, "share_of_its_oxygens_on_Hf": 0.5}, "P": {"effective_coordination_number": 3.92, "oxygen_bond_angstrom": 1.538, "share_of_its_oxygens_on_Si": 0.07, "share_of_its_oxygens_on_Hf": 0.73}}, "Si_O_Si_bridges": 42, "oxygens_on_one_Si": 12, "O_O_bonds": 0}, "structure_from_the_learned_potentials": {"cell_angstrom": [10.5, 10.5, 29.0], "elements": "Si Si O O O O Si Si O Si Si Si O O Si O O O O O Si Si Si O Si Si O O Si Si O Si O O O O O Si Si O O O O O O O O O O O Si O Si O O O Si O O O Si O O O O O O O O Si Si O O O O O Hf Hf Hf O O O Hf O O O O O Hf O Hf O Hf O O O O Hf O O Hf O Hf Hf Hf O O Hf Hf O Hf O O O O O Hf O O O O O Hf Hf Hf O Hf O Hf O O O O O O Hf O O O O O Hf O Hf O O O Li O P P Li O O O O Li Li P O O P O O", "tags": "11101110100010000010101010011111000100001110011001001010010111100110010111211111121212222121212112221222111211222212111221212112221111222222112111111111111111111111", "positions_angstrom": [[3.979, 1.543, 12.635], [8.048, 1.089, 9.197], [1.898, 5.776, 9.611], [2.651, 1.291, 7.23], [9.522, 10.132, 14.965], [7.754, 9.708, 12.2], [5.084, 9.914, 17.441], [8.625, 1.405, 6.121], [4.604, 10.011, 15.908], [2.862, 2.906, 7.161], [1.826, 6.92, 8.514], [10.411, 3.842, 6.071], [1.354, 10.397, 14.632], [6.499, 3.457, 7.394], [7.624, 4.631, 7.438], [4.256, 3.054, 6.239], [7.015, 5.874, 6.614], [8.949, 10.359, 5.698], [5.539, 8.282, 11.821], [7.37, 8.236, 5.572], [8.882, 0.338, 11.966], [3.783, 0.12, 7.268], [2.692, 4.409, 9.945], [3.461, 9.398, 6.237], [7.153, 8.246, 11.768], [7.291, 8.768, 8.779], [8.755, 1.414, 7.764], [9.044, 3.862, 11.137], [9.088, 3.273, 12.667], [7.711, 3.927, 10.243], [8.452, 1.751, 12.614], [5.063, 4.178, 11.717], [2.096, 7.242, 5.368], [6.136, 8.044, 7.889], [7.091, 1.838, 5.635], [2.602, 4.082, 13.32], [9.135, 4.276, 6.984], [0.604, 6.722, 5.855], [6.324, 7.329, 6.425], [3.176, 3.6, 8.619], [2.375, 1.643, 12.498], [10.306, 10.327, 12.574], [7.348, 2.406, 9.77], [7.843, 4.937, 9.002], [9.776, 2.42, 5.489], [7.57, 8.044, 10.19], [1.501, 8.393, 9.117], [1.421, 3.504, 6.654], [3.222, 7.095, 7.69], [6.515, 4.483, 11.133], [3.409, 7.758, 6.212], [8.639, 8.682, 7.82], [4.166, 8.994, 12.237], [4.869, 7.239, 5.703], [4.52, 0.052, 12.468], [10.0, 7.893, 5.59], [8.78, 8.806, 6.171], [1.53, 0.312, 9.954], [7.026, 10.352, 9.027], [7.625, 7.042, 12.71], [1.669, 3.109, 12.422], [4.735, 2.583, 11.634], [1.68, 3.57, 10.87], [5.224, 0.85, 7.043], [3.758, 9.966, 8.729], [0.165, 3.087, 13.01], [3.982, 4.919, 10.784], [0.204, 5.249, 5.234], [0.657, 6.54, 7.472], [2.492, 9.617, 9.736], [5.748, 2.313, 6.522], [9.117, 0.537, 10.328], [0.986, 4.301, 17.968], [6.41, 2.534, 20.183], [7.9, 2.496, 23.76], [4.685, 2.772, 16.51], [9.697, 7.35, 19.736], [7.044, 5.788, 14.147], [5.162, 7.743, 19.594], [9.64, 0.541, 17.679], [3.968, 10.312, 18.618], [2.65, 6.001, 23.754], [9.757, 0.452, 19.681], [10.341, 2.499, 23.703], [1.02, 2.425, 20.05], [7.902, 5.995, 23.755], [2.643, 9.5, 23.758], [10.295, 7.752, 21.746], [9.046, 7.748, 23.333], [8.907, 9.199, 19.791], [6.459, 9.496, 22.233], [3.267, 7.588, 19.391], [9.047, 0.745, 23.335], [5.666, 7.074, 14.876], [7.572, 4.243, 21.944], [0.924, 6.165, 19.933], [8.945, 2.377, 19.483], [3.793, 0.747, 23.333], [5.046, 0.746, 21.748], [7.575, 0.744, 21.947], [5.118, 4.114, 19.616], [5.046, 7.745, 21.746], [3.794, 7.749, 23.33], [3.796, 4.248, 23.335], [5.478, 0.877, 19.688], [5.954, 5.977, 20.062], [1.848, 1.11, 17.315], [1.21, 6.001, 22.227], [2.333, 6.264, 18.327], [2.85, 7.058, 16.55], [6.46, 5.995, 22.232], [7.574, 7.747, 21.945], [5.046, 4.246, 21.75], [10.297, 0.747, 21.747], [1.118, 10.063, 19.893], [10.342, 6.0, 23.7], [4.156, 8.049, 15.453], [6.091, 9.468, 20.174], [3.945, 2.261, 19.592], [2.324, 7.752, 21.939], [2.325, 0.75, 21.942], [5.377, 8.318, 17.613], [6.459, 2.493, 22.233], [4.012, 3.87, 14.76], [1.207, 9.501, 22.228], [8.785, 5.71, 20.02], [2.313, 1.092, 19.168], [10.338, 9.501, 23.703], [1.21, 2.5, 22.23], [2.648, 2.5, 23.759], [8.306, 6.265, 15.761], [6.331, 3.968, 18.007], [6.266, 0.456, 17.845], [2.356, 4.228, 15.95], [5.084, 9.496, 23.701], [9.047, 4.245, 23.331], [5.09, 2.496, 23.707], [5.092, 6.0, 23.706], [7.895, 9.496, 23.766], [2.324, 4.249, 21.944], [3.656, 4.941, 18.642], [9.915, 4.05, 19.537], [10.296, 4.246, 21.745], [0.29, 0.892, 16.148], [4.41, 2.049, 14.118], [7.157, 2.424, 16.167], [5.201, 4.771, 13.237], [1.817, 7.579, 12.942], [5.909, 4.572, 15.594], [0.938, 4.12, 16.432], [0.133, 9.662, 13.991], [0.038, 10.033, 9.401], [0.352, 8.205, 13.772], [9.876, 7.008, 17.654], [8.979, 4.652, 17.629], [3.076, 8.824, 11.063], [7.997, 1.664, 17.649], [5.492, 1.192, 15.422], [6.104, 3.395, 16.613], [3.488, 8.31, 13.554], [0.179, 2.902, 15.94], [9.336, 5.85, 16.775], [0.138, 5.387, 15.897], [8.259, 4.222, 13.644]]}, "structure_after_r2SCAN": {"cell_angstrom": [10.5, 10.5, 29.0], "elements": "Si Si O O O O Si Si O Si Si Si O O Si O O O O O Si Si Si O Si Si O O Si Si O Si O O O O O Si Si O O O O O O O O O O O Si O Si O O O Si O O O Si O O O O O O O O Si Si O O O O O Hf Hf Hf O O O Hf O O O O O Hf O Hf O Hf O O O O Hf O O Hf O Hf Hf Hf O O Hf Hf O Hf O O O O O Hf O O O O O Hf Hf Hf O Hf O Hf O O O O O O Hf O O O O O Hf O Hf O O O Li O P P Li O O O O Li Li P O O P O O", "tags": "11101110100010000010101010011111000100001110011001001010010111100110010111211111121212222121212112221222111211222212111221212112221111222222112111111111111111111111", "positions_angstrom": [[4.071, 1.549, 12.598], [8.059, 1.083, 9.201], [1.919, 5.771, 9.604], [2.651, 1.291, 7.23], [9.685, 10.196, 15.018], [7.838, 9.67, 12.213], [5.373, 9.879, 17.482], [8.625, 1.405, 6.121], [4.881, 9.988, 15.95], [2.862, 2.906, 7.161], [1.826, 6.92, 8.514], [10.411, 3.842, 6.071], [1.498, 10.495, 14.578], [6.499, 3.457, 7.394], [7.624, 4.631, 7.438], [4.256, 3.054, 6.239], [7.015, 5.874, 6.614], [8.949, 10.359, 5.698], [5.61, 8.263, 11.798], [7.37, 8.236, 5.572], [8.918, 0.344, 11.964], [3.783, 0.12, 7.268], [2.727, 4.418, 9.953], [3.461, 9.398, 6.237], [7.227, 8.219, 11.762], [7.291, 8.768, 8.779], [8.755, 1.414, 7.764], [9.097, 3.853, 11.122], [9.147, 3.251, 12.647], [7.751, 3.926, 10.244], [8.449, 1.754, 12.59], [5.117, 4.208, 11.715], [2.096, 7.242, 5.368], [6.136, 8.044, 7.889], [7.091, 1.838, 5.635], [2.667, 3.979, 13.373], [9.135, 4.276, 6.984], [0.604, 6.722, 5.855], [6.324, 7.329, 6.425], [3.176, 3.6, 8.619], [2.467, 1.597, 12.438], [10.359, 10.42, 12.588], [7.371, 2.408, 9.771], [7.843, 4.937, 9.002], [9.776, 2.42, 5.489], [7.615, 8.035, 10.176], [1.522, 8.386, 9.144], [1.421, 3.504, 6.654], [3.222, 7.095, 7.69], [6.574, 4.508, 11.145], [3.409, 7.758, 6.212], [8.639, 8.682, 7.82], [4.268, 9.021, 12.221], [4.869, 7.239, 5.703], [4.654, 0.078, 12.361], [10.0, 7.893, 5.59], [8.78, 8.806, 6.171], [1.545, 0.297, 9.991], [7.026, 10.352, 9.027], [7.7, 7.019, 12.71], [1.734, 3.053, 12.429], [4.804, 2.614, 11.612], [1.741, 3.578, 10.898], [5.224, 0.85, 7.043], [3.758, 9.966, 8.729], [0.217, 3.009, 12.986], [4.026, 4.936, 10.776], [0.204, 5.249, 5.234], [0.657, 6.54, 7.472], [2.512, 9.612, 9.756], [5.748, 2.313, 6.522], [9.137, 0.522, 10.32], [1.205, 4.317, 18.019], [6.659, 2.509, 20.236], [8.166, 2.476, 23.816], [4.823, 2.726, 16.489], [9.942, 7.358, 19.789], [7.174, 5.775, 14.184], [5.446, 7.712, 19.648], [9.891, 0.588, 17.715], [4.237, 10.316, 18.633], [2.916, 5.981, 23.81], [10.041, 0.478, 19.72], [10.607, 2.479, 23.759], [1.272, 2.406, 20.077], [8.168, 5.975, 23.811], [2.909, 9.48, 23.814], [10.561, 7.732, 21.802], [9.312, 7.728, 23.389], [9.191, 9.232, 19.874], [6.725, 9.476, 22.289], [3.552, 7.575, 19.461], [9.313, 0.725, 23.391], [5.759, 7.033, 14.901], [7.838, 4.223, 22.0], [1.179, 6.199, 19.952], [9.189, 2.382, 19.589], [4.059, 0.727, 23.389], [5.311, 0.726, 21.804], [7.841, 0.724, 22.003], [5.384, 4.091, 19.656], [5.312, 7.725, 21.802], [4.059, 7.729, 23.386], [4.062, 4.228, 23.391], [5.726, 0.856, 19.743], [6.233, 5.941, 20.11], [2.106, 1.107, 17.298], [1.476, 5.981, 22.283], [2.608, 6.268, 18.392], [3.035, 7.156, 16.645], [6.726, 5.975, 22.288], [7.84, 7.727, 22.001], [5.311, 4.226, 21.806], [10.563, 0.727, 21.803], [1.406, 10.083, 19.906], [10.608, 5.98, 23.756], [4.298, 8.081, 15.458], [6.338, 9.446, 20.236], [4.197, 2.25, 19.648], [2.589, 7.731, 21.995], [2.591, 0.73, 21.998], [5.657, 8.293, 17.682], [6.725, 2.473, 22.289], [4.128, 3.843, 14.756], [1.473, 9.481, 22.284], [9.05, 5.719, 20.116], [2.578, 1.097, 19.153], [10.604, 9.481, 23.759], [1.476, 2.479, 22.286], [2.914, 2.48, 23.815], [8.428, 6.204, 15.81], [6.499, 3.886, 17.986], [6.551, 0.413, 17.911], [2.557, 4.39, 15.995], [5.35, 9.476, 23.757], [9.313, 4.224, 23.387], [5.356, 2.476, 23.763], [5.358, 5.98, 23.762], [8.161, 9.476, 23.822], [2.59, 4.229, 22.0], [3.91, 4.925, 18.703], [10.157, 4.038, 19.594], [10.562, 4.225, 21.801], [0.521, 0.945, 16.172], [4.496, 2.019, 14.091], [7.284, 2.358, 16.116], [5.254, 4.78, 13.244], [1.922, 7.845, 12.717], [6.059, 4.52, 15.58], [1.144, 4.198, 16.48], [0.253, 9.756, 13.991], [0.066, 10.0, 9.437], [0.485, 8.309, 13.731], [9.933, 7.043, 17.704], [9.169, 4.639, 17.705], [3.115, 8.826, 11.095], [8.145, 1.496, 17.558], [5.615, 1.169, 15.363], [6.249, 3.335, 16.587], [3.614, 8.391, 13.572], [0.445, 2.953, 15.963], [9.467, 5.848, 16.844], [0.296, 5.442, 15.982], [8.351, 4.212, 13.641]]}, "run_times": ["melt and quench of 2 cells with the learned potential PET-MAD, 64 runs (164 atoms): 2,331 to 5,961 s each on 4 vCPUs (AMD EPYC, Intel Xeon).", "r²SCAN relaxation, 128 runs (164 atoms): 110 to 1,378 s each on 16 vCPUs (AMD EPYC, Intel Xeon).", "HSE06 single point, 4 runs (164 atoms): 411 to 694 s each on 16 vCPUs (AMD EPYC, Intel Xeon)."]}